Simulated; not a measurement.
{"formula": "CeSbBr6", "space_group": "C2/m", "property": "relaxed structure and formation energy", "method": {"name": "r²SCAN+rVV10", "program": "dft", "known_error": "On layered crystals in our tests, it missed measured formation enthalpies by 0.08 eV per atom and volumes by 1.9% on average. Its competing phases and elements may have used any of our builds. Put on one zero, their energies agreed within 0.13 meV per atom in nine of ten, but about one magnetic run in fifty ended in another state."}, "notes": ["A learned potential took the relaxation's first steps, and DFT finished it. No distortion of lower symmetry was looked for, except any that an order of spins or orbitals brings, so the crystal may be unstable against one.", "The values with spin–orbit coupling rest on a further run, with no atom moved and the spins started along c. All the others leave it out.", "The hull is built from a list of measured and predicted phases of these elements, in the same method. Most of those were relaxed by a learned potential and then loosely by DFT, which in a few left the potential's cell as it was.", "A label such as Br1 counts that element's sites, in the structure's order.", "The formation energy is relative to fcc Ce, rhombohedral Sb and solid Br₂.", "Our list of phases has no other structure of this formula, so none was compared.", "r²SCAN leaves the 4f electron of trivalent Ce at the Fermi level, which can make an insulator a metal. A partly filled 4f shell has several states in r²SCAN, and a calculation can end in one that is up to 0.1 eV per atom above the lowest.", "r²SCAN+rVV10 can choose the wrong magnetic order, or give one to a crystal that really has none.", "The moment on Ce is the spin alone, without the orbital moment, which opposes the spin and is usually larger."], "caution": "Some of these results are doubtful; see the notes after them.", "values": {"formation_energy_eV_per_atom": -1.342, "energy_above_hull_meV_per_atom": 82, "cohesive_energy_eV_per_atom": 3.35, "band_gap_eV": 1.0, "gap_is_direct": true, "least_direct_gap_eV": 1.0, "density_g_per_cm3": 4.43, "volume_Å3_per_atom": 34.75, "magnetic_order": "ferromagnetic", "kind_of_order_is_decided_in_this_method": false, "net_moment_μB_per_formula_unit": 1.0, "formation_energy_with_spin_orbit_eV_per_atom": -1.334, "band_gap_with_spin_orbit_eV": 0.96, "dimensions_of_bonding": 2, "is_polar": false, "nearest_neighbours_Å": {"Sb–Br": 2.79, "Ce–Br": 2.89}, "neighbours": {"Ce": "6 Br (2 at 2.89 and 4 at 2.92 Å) [CeBr₆ octahedron, angles 84 to 96°]", "Sb": "6 Br (2 at 2.79 and 4 at 2.81 Å) [SbBr₆ octahedron]", "Br1": "1 Sb at 2.79 Å and 1 Ce at 2.89 Å", "Br2": "1 Sb at 2.81 Å and 1 Ce at 2.92 Å"}, "lowest_mixture_of_other_formulas": [{"formula": "CeBr3", "space_group": "P6_3/m", "share_of_atoms": 0.5, "formation_energy_eV_per_atom": -2.185, "structure_is_from": "the Materials Project"}, {"formula": "SbBr3", "space_group": "Pnma", "share_of_atoms": 0.5, "formation_energy_eV_per_atom": -0.663, "structure_is_from": "the Materials Project"}], "energy_above_that_mixture_meV_per_atom": 82}, "structure": {"cell": {"a": 7.07, "b": 11.658, "c": 7.054, "beta": 107.04}, "sites": [["Ce", "2a", 0, 0, 0], ["Sb", "2d", 0, 0.5, 0.5], ["Br", "4i", 0.2487, 0, 0.7404], ["Br", "8j", 0.2369, 0.3328, 0.7443]], "relaxed_in": "r²SCAN+rVV10", "before_relaxation": {"source": "a calculated one from the Alexandria database", "space_group": "C2/m", "cell": {"a": 7.14, "b": 13.154, "c": 7.14, "beta": 106.8}, "sites": [["Ce", "2a", 0, 0, 0], ["Sb", "2d", 0, 0.5, 0.5], ["Br", "4i", 0.2499, 0, 0.743], ["Br", "8j", 0.2402, 0.3519, 0.744]]}}, "notes_on_the_results": {"notes": ["Another state ties with parallel spins, which are shown by convention.", "Through its 6 Br, Ce shares edges with 2 Sb, and corners with 2 Sb. Through its 6 Br, Sb shares edges with 2 Ce, and corners with 2 Ce.", "The strongest bonds, judged by their lengths, form layers, and the shortest contact between those is Br–Br at 3.88 Å.", "The magnetic order is undecided, since the lowest states are too close to rank with confidence.", "The magnetic order is in doubt, since the runs that ranked the orders may have filled the orbitals differently.", "The band gap is direct, at a point near k = (0.46, 0, −0.54). Both edges of the gap belong to the majority spin. The valence bands are as high at Γ, to within 0.01 eV. Here k is in the reciprocal axes of the conventional cell.", "Beside the open 4f shell of trivalent Ce, the gap in r²SCAN+rVV10 usually opens at the 4f levels, and one of this size was typically a third of HSE06's in our tests."]}, "run_times": {"relaxation_and_ground_state": ["The learned potential PET-MAD, first guess at the structure, which DFT may not use (8 atoms): 10 s on 4 vCPUs (AMD EPYC).", "r²SCAN+rVV10 single point, 7 runs (8 atoms): from 13 s (45 k-points, light settings) to 41 s (30 k-points, spin-polarised) on 4 vCPUs (AMD EPYC), summing to 3.2 min.", "r²SCAN+rVV10 single point, 7 runs (spin-polarised): from 23 s (16 atoms, 24 k-points, light settings) to 3.9 min (16 atoms, 80 k-points) on 16 vCPUs (Intel Xeon), summing to 6.9 min.", "r²SCAN+rVV10 relaxation, 5 runs (spin-polarised): from 70 s (16 atoms, 32 k-points, 5 steps) to 2.8 min (8 atoms, 160 k-points, 5 steps) on 16 vCPUs, summing to 9.1 min.", "r²SCAN+rVV10 relaxation (16 atoms, 80 k-points, spin-polarised, 2 steps): 81 s on 32 vCPUs (AMD EPYC).", "r²SCAN+rVV10 single point, 3 runs (16 atoms, spin-polarised, light settings): from 6 s to 13 s (both of those: 32 k-points) on 16 vCPUs, summing to 27 s.", "r²SCAN+rVV10 single point with band energies, 2 runs (8 atoms, 160 k-points, spin-polarised): 63 s (bands at 22 k-points) and 81 s (bands at 80 k-points) on 16 vCPUs (Intel Xeon).", "r²SCAN+rVV10 single point with band energies (8 atoms, 3×3×3 k-mesh, bands at 16 k-points, spin-polarised): 1.7 min on 4 vCPUs (Intel Xeon).", "r²SCAN+rVV10+SOC single point with band energies (8 atoms, 3×3×3 k-mesh, bands at 16 k-points): 5.2 min on 16 vCPUs (Intel Xeon).", "Together these used 7.5 vCPU-hours."]}}